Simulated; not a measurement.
{"formula": "K2NpHfO6", "space_group": "Fm-3m", "property": "band gap", "method": {"name": "HSE06, without phonons or spin–orbit coupling", "program": "dft", "known_error": "We have no test on such magnets, and in our tests on four magnetic dioxides of actinides HSE06 missed the measured gap by 0.3 eV on average."}, "notes": ["Whether the gap is direct is judged in the zone of the magnetic cell, which is twice as large as the crystal's primitive cell and folds its bands.", "Spin–orbit coupling, which is left out, splits a partly filled f shell, and may change this gap markedly.", "The remaining notes are on the crystal's structure and ground state.", "A partly filled 5f shell has several states in r²SCAN, and a calculation can end in one that is up to 0.1 eV per atom above the lowest, with another gap and another ranking of the magnetic orders.", "The ground state's moments on neptunium are the spins alone, without the orbital moments that spin–orbit coupling brings. The real moments on neptunium, and their order, may be quite different, or they may vanish.", "r²SCAN puts the filled 5f levels of neptunium too high and the empty ones too low, so the real gap may be much wider than r²SCAN's, as it was by 1.5 to 2 eV in our tests of three dioxides.", "r²SCAN can choose the wrong magnetic order, or give one to a crystal that really has none."], "structure": {"cell": {"a": 8.309}, "sites": [["K", "8c", 0.25, 0.25, 0.25], ["Np", "4a", 0, 0, 0], ["Hf", "4b", 0.5, 0.5, 0.5], ["O", "24e", 0.2491, 0, 0]], "relaxed_in": "r²SCAN", "starting_structure": "a calculated one from the Alexandria database"}, "values": {"band_gap_eV": 3.71, "gap_type": "indirect, but nearly direct", "least_direct_gap_eV": 3.73, "band_gap_with_spin_orbit_eV": null}, "ground_state": {"method": "r²SCAN", "program": "dft", "energy_above_hull_meV_per_atom": 4, "band_gap_eV": 2.13, "band_gap_with_spin_orbit_eV": 1.88, "magnetic_order": "antiferromagnetic"}, "notes_on_the_results": {"notes": ["HSE06 with spin–orbit coupling isn't set up here for magnets. The change that the coupling makes in r²SCAN would leave a gap of 3.46 eV, but what it does to this partly filled shell there needn't hold in HSE06."]}, "run_times": {"this_property": ["HSE06 single point with band energies, 2 runs (20 atoms, 36 k-points, bands at 3 k-points, spin-polarised): 4.1 to 4.9 min each on 16 vCPUs (Intel Xeon).", "PBEsol+U single point, 2 runs (20 atoms, 16 k-points, spin-polarised): 14 to 20 s each on 4 vCPUs (Intel Xeon).", "PBEsol+U search for the lowest filling of the orbitals (20 atoms, 16 k-points, spin-polarised, light settings): 31 s on 4 vCPUs (Intel Xeon).", "Together these used 2.5 vCPU-hours."]}}